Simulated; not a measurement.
{"formula": "Ru9Zn7Sb8", "space_group": "Fm-3m", "property": "vacancy", "of": {"defect": "Ru vacancy", "site": ["Ru", "32f", 0.3765, 0.3765, 0.3765], "charge": 0}, "method": {"name": "r²SCAN supercell, relaxed in a fixed cell", "program": "dft", "known_error": "In 25 pure metals the vacancy's energy was 0.3 eV from the measured one on average and up to 1.1 eV off; no alloy or metallic compound was checked, and of magnetic compounds only two oxides, whose O vacancies were 0.3 and 0.9 eV too high."}, "notes": ["It is in a supercell of 96 atoms that repeats every 11.9 Å.", "In the compound the chemical potential of Ru is at most its element's, and wherever it is lower, the vacancy costs less by as much.", "An element's sites are numbered in the order in which the structure lists them.", "The values leave out spin–orbit coupling."], "values": {"formation_energy_with_its_atom_put_in_its_element_eV": 0.2, "the_same_with_no_atom_moved_eV": 0.39, "element_as": "hcp Ru (space group P6_3/mmc)", "change_of_net_moment_muB": 0.0}, "structure": {"cell": {"a": 11.904}, "sites": [["Ru", "4a", 0, 0, 0], ["Ru", "32f", 0.3765, 0.3765, 0.3765], ["Zn", "4b", 0.5, 0.5, 0.5], ["Zn", "24d", 0, 0.25, 0.25], ["Sb", "8c", 0.25, 0.25, 0.25], ["Sb", "24e", 0.2263, 0, 0]], "relaxed_in": "r²SCAN", "starting_structure": "a measured one from the Crystallography Open Database"}, "ground_state": {"method": "r²SCAN", "program": "dft", "energy_above_hull_meV_per_atom": 0, "magnetic_order": "none"}, "notes_on_the_results": {"notes": ["Of the sites that DFT relaxed, the cheapest is Ru2.", "Relaxing moves the nearest atoms: 4 Zn by 0.06 Å inwards on average; 4 Sb by 0.03 Å outwards on average; 3 Ru by 0.05 Å inwards.", "A learned potential (PET-OMat) gave DFT its first guess, and found no other low minimum by pushing the atoms around this vacancy. A further site was relaxed only with that potential, which puts Ru1 higher, though it can misrank them."]}, "run_times": {"this_property": ["The learned potential PET-OMat, relaxations of a supercell with a vacancy (95 atoms, 2 defect positions): 50 s on 16 vCPUs (AMD EPYC).", "r²SCAN relaxation in a fixed cell, 2 runs (3×3×3 k-mesh): 1.7 min (96 atoms, 4 steps) and 2.2 min (95 atoms, 7 steps) on 16 vCPUs (AMD EPYC).", "r²SCAN single point, 5 runs: from 16 s (24 atoms, 500 k-points) to 3.3 min (95 atoms, 5×5×5 k-mesh) on 16 vCPUs (AMD EPYC), summing to 9.9 min.", "r²SCAN single point (24 atoms, 108 k-points): 20 s on 4 vCPUs (AMD EPYC).", "Together these used 3.9 vCPU-hours.", "Its runs, timed or not, include those on the perfect crystal, but not any shared ones behind its element's energy."]}}